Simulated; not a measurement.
{"formula": "FeClF", "space_group": "P4_2/mmc", "property": "magnetic ordering temperature, exchange couplings and magnons", "method": {"name": "r²SCAN+U (U = 2.5 eV on Fe) fit to collinear orders' energies, with a classical Monte Carlo", "program": "The DFT code and UppASD 6.0.2", "known_error": "On oxides and fluorides with a U it was mostly too low, and came within a quarter of the measured ordering temperature for 7 of 9 in our first test but only 1 of 11 in a second, where it gave 0.1 to 2 times the measured one, and it was far too high for a ferromagnetic iodide."}, "notes": ["The couplings are from the energies of collinear orders, with the relaxed crystal held. 17 runs were made, in cells of up to 24 atoms. The k-meshes have 27 to 100 points.", "The Curie–Weiss temperature is much rougher than an ordering temperature, and can have the wrong sign where couplings compete.", "A coupling's neighbours are the number of such pairs that an atom of its first site has, on average.", "With the same couplings, quantum spins S would have mean-field and Curie–Weiss temperatures (S + 1)/S times as large as these classical ones.", "With a U the couplings and magnons may still be too strong. Classical spins order too low, which can hide that in the temperature.", "The remaining notes are on the crystal's structure and ground state.", "In our tests on five chlorides and bromides, the gap in r²SCAN with a U was up to 1.5 eV too narrow. We have tested no fluoride, whose gap may be several eV too narrow.", "r²SCAN+U can choose the wrong magnetic order, or give one to a crystal that really has none."], "caution": "Some of these results are doubtful; see the notes after them.", "values": {"neel_temperature_K": 41, "mean_field_temperature_K": 106, "curie_weiss_temperature_K": -113, "model_keeps_the_order": true, "magnon_bandwidth_meV": 15, "fastest_magnon_speed_km_per_s": 6.8, "mean_spins_with_what_they_induce_μB": {"Fe": 4.0}, "chief_couplings": [{"pair": "Fe–Fe", "distance_Å": 3.86, "neighbours": 2, "spins": "opposed", "J_meV": -11.8}, {"pair": "Fe–Fe", "distance_Å": 3.86, "neighbours": 2, "spins": "parallel", "J_meV": 1.8}, {"pair": "Fe–Fe", "distance_Å": 4.38, "neighbours": 8, "spins": "half opposed", "J_meV": -1.0}, {"pair": "Fe–Fe", "distance_Å": 6.85, "neighbours": 2, "spins": "opposed", "J_meV": -0.13}, {"pair": "Fe–Fe", "distance_Å": 6.99, "neighbours": 16, "spins": "half opposed", "J_meV": -0.04}, {"pair": "Fe–Fe", "distance_Å": 7.71, "neighbours": 2, "spins": "parallel", "J_meV": -0.09}]}, "structure": {"cell": {"a": 3.857, "c": 6.851}, "sites": [["Fe", "2c", 0, 0.5, 0], ["Cl", "2e", 0, 0, 0.25], ["F", "2b", 0.5, 0.5, 0]], "relaxed_in": "r²SCAN+U (U = 2.5 eV on Fe)", "starting_structure": "a guess, made by putting other elements into another crystal's structure, and relaxing or resizing it with learned potentials"}, "ground_state": {"method": "r²SCAN+U", "program": "dft", "energy_above_hull_meV_per_atom": 0, "magnetic_order": "antiferromagnetic"}, "notes_on_the_results": {"notes": ["They are fitted to E = −Σ J e·e over pairs of unit vectors, so a positive J favours parallel spins. There are 7 couplings, out to 7.7 Å, which take in those of longer bonds. Of the couplings, 1 is too small to tell from none, and taken as none. The fit has no separate term for one bond within that reach, at 7.71 Å, so its coupling is either missing or taken in by others. The model lacks a coupling between spins two steps apart along a row of neighbours, at 7.7 Å. The fit misses the energies by 0.05 meV per spin, where those energies span 28 meV per spin.", "All of one atom's couplings add up to: Fe +27.3 meV. In such a sum each counts as positive where it favours this order. In the model, parallel spins lie 28 meV per spin above this order, with the structure held.", "In the model this order is stable against every small turn, so no spiral, canting or other order lies lower. But the coupling that the model lacks, two steps along a row, can turn such an order into a spiral, and usually lowers the ordering temperature. So a spiral isn't ruled out for the crystal.", "The magnons are from linear spin-wave theory without anisotropy. The lowest branch's long waves travel at up to 2.7 km/s. Another branch, with little or no gap, reaches 6.8 km/s, by the same theory in our own scripts. The second is taken as the magnons' speed."]}, "run_times": {"this_property": ["r²SCAN+U single point, 17 runs (spin-polarised): from 11 s (6 atoms, 100 k-points) to 66 s (24 atoms, 36 k-points) on 4 vCPUs (Intel Xeon), summing to 6.5 min.", "UppASD, classical Heisenberg Monte Carlo temperature scan with the model's ground state and spin waves (8 spins and 128 couplings per cell, supercells of some thousands of spins): 28 s on 16 vCPUs (Intel Xeon).", "Together these used 34 vCPU-minutes."]}}